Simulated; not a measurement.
{"formula": "PtCuGa", "space_group": "C2/m", "property": "optical response and colour of a metal", "method": {"name": "r²SCAN", "program": "dft", "known_error": "In our tests on 21 metals, its reflectance near 633 nm missed the measured one by 4 percentage points in the median, but by 19 to 28 in copper, TiN and AuAl₂, and in an earlier test by 38 in VN."}, "notes": ["The spectrum is that of independent particles, without local fields or spin–orbit coupling. The free electrons' damping isn't calculated, but taken as 0.1 eV. The transitions between bands are smeared by 0.1 eV, and their lifetimes, which would smooth peaks and dips, are left out.", "A reflectance is a flat surface's at normal incidence, and the colour is that of its mirror reflection in daylight. They and ε are means over polarisations. The film is free-standing and has that mean ε, and the sunlight is AM1.5G. The sphere is far smaller than the wavelength, and a value for a range is a mean over photon energy.", "r²SCAN puts the filled d bands of Cu too high, so any transitions from them begin too low, in a true metal by some tenths of an eV.", "The lowest plasmon is taken as the first energy at which ε₁ rises through zero with an ε₂ under 2, or under 5 if that zero is sharp. The strongest peak of energy loss can lie far higher. Over 8 eV ε₁ often grazes zero, so the plasmon can be many eV wide, and another zero could have counted. Its energy hasn't been tested against measurement."], "values": {"unscreened_plasma_energy_of_free_electrons_eV": 6.36, "least_unscreened_plasma_energy_over_polarisations_eV": 5.76, "polarisation_of_plasmon_and_onset": "in the direction in which the crystal conducts best", "lowest_plasmon_eV": 16.62, "interband_onset_eV": null, "reflectance_percent": {"450 nm": 47, "550 nm": 54, "633 nm": 66, "650 nm": 68}, "permittivity_at_633_nm": {"ε1": -9.7, "ε2": 12}, "interband_ε2": {"0.5 eV": 69, "0.75 eV": 56, "1 eV": 34, "1.25 eV": 22, "1.5 eV": 19, "2 eV": 11, "3 eV": 9.9, "5 eV": 7.6}, "plasmonic_quality_−ε1/ε2_at_633_nm": 0.8, "colour_CIELAB": {"L*": 79, "a*": 4, "b*": 9, "C*": 10}, "sunlight_absorbed_by_an_opaque_piece_percent": 33, "daylight_through_a_10_nm_film_percent": 35, "width_of_hyperbolic_range_eV": 0.0, "absorption_of_a_small_sphere_in_water_um2_per_um3": {"400 to 700 nm": 22, "700 to 1350 nm": 4.1}, "mean_interband_ε2_from_800_to_2500_nm": 38}, "structure": {"cell": {"a": 8.935, "b": 3.921, "c": 5.223, "beta": 113.76}, "sites": [["Pt", "4i", 0.1738, 0, 0.1264], ["Cu", "4i", 0.4999, 0, 0.2492], ["Ga", "4i", 0.1628, 0, 0.6082]], "relaxed_in": "r²SCAN", "starting_structure": "a calculated one from the Alexandria database"}, "ground_state": {"method": "r²SCAN", "program": "dft", "energy_above_hull_meV_per_atom": 102, "magnetic_order": "none"}, "notes_on_the_results": {"notes": ["The free electrons' plasma energy is 6.36 eV (6.9 along c, 6.3 along b and 5.8 perpendicular to the bc plane). The plasmon is given for light polarised in the direction in which the crystal conducts best. With the transitions between bands, the lowest plasmon lies at 16.62 eV, where that polarisation's ε₁ rises through zero and ε₂, with the free electrons' part, is 1.3.", "For light polarised in the direction in which the crystal conducts best, the ε₂ of the transitions between bands is already over 1 at 0.3 eV, the lowest energy that is looked at, so no onset is given. A clear window, in which it stays under 1 just above the plasmon, is looked for only where the plasmon lies under 5 eV.", "At 633 nm, depending on the polarisation, the reflectance runs from 63 to 69%, a contrast of 6 points.", "The absorption of a small sphere of it in water has no strong, clear peak between 0.5 and 5 eV, but rises to 55 μm² per μm³ by 5 eV. The sphere's plasmon needs ε₁ near −3.5 and a small ε₂.", "From 2.76 eV to 5.96 eV, ε₁ is negative for one polarisation and positive for another. But to count as hyperbolic it has to be larger in size than ε₂ in both, and no such range is 0.05 eV wide. Within that stretch it comes nearest at 4.44 eV, where ε is −2.0 + 8.0i perpendicular to the ab plane and 2.0 + 8.0i along a."]}, "run_times": {"this_property": ["r²SCAN single point with independent-particle optics (6 atoms, 768 k-points, 384-point k-mesh for the optics, 89 bands, k·p interpolation between the k-points): 2.3 min on 4 vCPUs (Intel Xeon)."]}}